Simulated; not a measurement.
{"formula": "Ti4C", "space_group": "R-3m", "property": "orbital make-up of the electronic states", "method": {"name": "r²SCAN, with Löwdin's projections of the states", "program": "our DFT code", "known_error": "In our tests on 61 crystals, our DFT code and VASP agreed within 0.05 eV on a centre and 1 point on a share nine times in ten, but another choice of orbitals often changes a share by 10 to 60% of itself, and typically moves a centre by 0.1 eV, or by 0.3 for an early metal's d and 0.7 for a metal's p."}, "notes": ["Our DFT code projects the states on free atoms' orbitals, made orthogonal by Löwdin's method, and our own script averages over energy, so counts and shares are approximate.", "A shell's centre is the mean energy of the middle 80% of its filled states, over all its element's atoms, and its marks are the means around their 10% and 90% points. Its count includes its share of the bonds, so a formally empty shell has one too.", "Energies are from the Fermi level, and states are counted down to −17 eV. A shell may have gaps between its marks, so its centre is a mean and needn't be a level. Weight in a distant band can pull a mark far out, and the centre too.", "Densities of states are of both spins, and are converged to about 5%, except beside narrow peaks and in dips. Those at the Fermi level are averaged over about 0.1 eV, so beside a steep edge they take in its tail.", "The rest of the states lies in shells that aren't named, such as most elements' outer s, or in no orbital, as between the atoms. Most metals' empty p shells aren't projected on, so their neighbours' counts and shares take in part of that weight."], "caution": "The crystal's structure or ground state is in some doubt; see the notes after the results.", "values": {"filled_shells": {"Ti 3d": {"electrons_per_atom": 2.9, "centre_eV": -1.47, "lower_mark_eV": -4.1, "upper_mark_eV": -0.3}, "C 2p": {"electrons_per_atom": 3.4, "centre_eV": -3.47, "lower_mark_eV": -4.9, "upper_mark_eV": -2.1}}, "states_at_the_fermi_level_per_eV_per_atom": 0.83, "mean_states_per_eV_per_atom_in_ranges_from_the_fermi_level": {"−1.5 to 0 eV": 1.1, "−0.3 to 0 eV": 0.8, "0 to 0.3 eV": 1.07, "0 to 1.5 eV": 1.04}, "shares_at_the_fermi_level_percent": {"Ti 3d": 89, "C 2p": 2, "the rest": 9}, "states_at_the_fermi_level_per_eV_per_atom_of_its_element": {"Ti 3d": 0.92, "C 2p": 0.069}}, "structure": {"cell": {"a": 3.009, "c": 28.856}, "sites": [["Ti", "6c", 0, 0, 0.2057], ["Ti", "6c", 0, 0, 0.3744], ["C", "3a", 0, 0, 0]], "relaxed_in": "r²SCAN", "starting_structure": "a calculated one from the Alexandria database"}, "ground_state": {"method": "r²SCAN", "program": "our DFT code", "energy_above_hull_meV_per_atom": 80, "magnetic_order": "antiferromagnetic"}, "notes_on_the_results": {"notes": ["Within 1.5 eV of the Fermi level the density of states, per eV and atom and averaged over about 0.1 eV, is highest (1.45) at −1.10 eV. Within 1.5 eV of the Fermi level it is lowest (0.52) at the lower end of that range.", "The remaining notes are on the crystal's structure and ground state.", "The crystal's relaxation began in space group C2/m with 5 atoms in the primitive cell, and ended within 0.03 Å of the higher symmetry of space group R-3m.", "DFT often gives a metal weak moments that the real one lacks, so this one's may not be real.", "In its magnetic order, a distortion strains the crystal by up to 0.3%, which is averaged out in the structure that is given."]}, "run_times": {"this_property": ["Our DFT code, r²SCAN single point with density of states (10 atoms, 336 k-points, 2,002-point k-mesh for the density of states, spin-polarised): 79 s on 16 vCPUs (AMD EPYC)."]}}